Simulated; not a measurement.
{"formula": "Y2Cu3Ga4Al", "space_group": "P-4m2", "property": "Bader charges", "method": {"name": "r²SCAN, with Bader's analysis of the density", "program": "our DFT code", "known_error": "In our tests on over 100 crystals, our DFT code's and VASP's mean charges of an element differed by 0.01 e in the median, and by about 0.3 e at most, in perchlorates, where our DFT code's match a calculation with all the electrons."}, "notes": ["Sites are numbered by element in the order of the structure's list, and are given only where an element's atoms differ by 0.05 e or more.", "A Bader charge is not an oxidation state: in a salt it's usually smaller, and in an alloy it also counts how the atoms share the space.", "Our own script averages the atoms' charges, and gives any maximum of the density on a bond between two like atoms of a non-metal or metalloid to those atoms.", "Electrons between the atoms, as in an electride, count as an atom's unless the density has a maximum there."], "values": {"mean_charges_e": {"Y": 1.7, "Cu": -0.67, "Ga": -0.67, "Al": 1.3}, "charges_of_unlike_sites_e": {"Cu1": -0.51, "Cu2": -0.75, "Ga1": -0.14, "Ga2": -0.15, "Ga3": -1.2}, "mean_basin_volumes_Å3": {"Y": 15.9, "Cu": 16.8, "Ga": 19.7, "Al": 10.5}}, "structure": {"cell": {"a": 4.045, "c": 10.488}, "sites": [["Y", "2g", 0, 0.5, 0.256], ["Cu", "1a", 0, 0, 0], ["Cu", "2g", 0, 0.5, 0.6316], ["Ga", "1c", 0.5, 0.5, 0.5], ["Ga", "1d", 0, 0, 0.5], ["Ga", "2g", 0, 0.5, 0.8553], ["Al", "1b", 0.5, 0.5, 0]], "relaxed_in": "r²SCAN", "starting_structure": "a calculated one from the Alexandria database"}, "ground_state": {"method": "r²SCAN", "program": "our DFT code", "energy_above_hull_meV_per_atom": 16, "magnetic_order": "none"}, "run_times": {"this_property": ["Our DFT code, r²SCAN single point with Bader charges (10 atoms, 486 k-points): 52 s on 4 vCPUs (AMD EPYC)."]}}